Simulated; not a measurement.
{"step": "Cu(acac)2* → Cu(acac)* + acac*", "covered_by": "H*, 30 in the cell, or 16.4 a nm²", "abbreviations": {"acac": "acetylacetonate, C5H7O2"}, "face": "θ-CuAl₂(001)", "about": "Part of a network of reactions for the thermal atomic layer deposition of CuAl2 on itself. The slab was cut from the crystal at rev-vdW-DF2's lattice (a = 6.044, c = 4.870 Å), and is 7.1 Å thick, with its lowest 55% of atoms held and Al outermost. In rev-vdW-DF2 it had the lowest surface energy of 29 endings of 9 low-index faces that aren't polar, each in its smallest cell, at chemical potentials midway between those of the film's equilibria with its two neighbouring solids. In rev-vdW-DF2's tests of this slab with Cl, CO and an adatom, a finer k-mesh than the energies' moved an energy of adsorption by up to 0.07 eV (5.8%), a wider cell (where the site was the same) by 0.02 eV (1.8%), and more held layers by 0.10 eV (8.0%), where the percentages are of those energies' mean size. The film is taken to be this form of the crystal, though it may grow in another, or be amorphous.", "method": "Plane-wave PAW DFT in our DFT code. rev-vdW-DF2 made the structures and vibrations, from starts that learned potentials proposed, and r²SCAN+rVV10, optB88-vdW and RPBE are single points on those structures. optB88-vdW is close kin to rev-vdW-DF2, so their agreement shows little. RPBE has no dispersion, so it binds large fragments too weakly, to the slab and to each other. A star marks what is adsorbed. Energies are electronic, with no zero-point energy unless they say so. PET-MAD ran with D3 dispersion. The slab is Al80Cu30, with its lowest 60 atoms held, in a cell of 1.83 nm² by 25 Å, with a dipole correction. Its k-mesh is 2×2 shifted for structures and 3×3 for energies, which are extrapolated from a Gaussian smearing of 0.2 eV. Each energy had a search for lower electronic states. rev-vdW-DF2's also tested for a magnet, and the other methods have spin only where it found one. In a bond or a structure the slab's atoms are marked (s) and the layer's (l), and z is from the slab's highest atom under the layer alone. Atoms count as bonded within 1.22 times the sum of their covalent radii plus 0.1 Å, and hollows of different stacking aren't told apart. Wavenumbers are with the slab held still, so by the reduced mass the stretch of a bond to one of its atoms is too low, by up to about half where that atom is much the lighter. The layer is held still too, so the stretch of a heavy atom's bond to one of its light atoms can be several times too low. The layer's copies are spectators, and whatever the equation names is added to them. Every structure has that same count, which stay whole on the slab but are arranged anew, and its energy is taken against the layer alone, as its own search arranged it, which needn't be the lowest way. What is added can squeeze the spectators into the rest of a small cell, which can cost more than on a wide face at this coverage. Only a metal atom that is added, bare or in a complex, may bond to spectators, and not if one of its ligands is their like. Any other bond to one counts as another species, and so as another step. Whether such a layer would form, or last at a process's temperature, isn't tested here. Each reactant and product is at its lowest found, in a cell of its own with the whole layer. But Cu(acac)2* was sought by landing the free molecule, so a lower form may lie behind a barrier. A path may pass through such a form, and the values still count from the given one.", "the_layer_alone_in_rev-vdW-DF2": {"copies_by_their_bonds": {"H to 1 Al": 14, "H to 2 Al": 14, "H to 1 Al and 1 Cu": 2}, "copies_under_a_slab_atom": 4, "it_rebuilds_the_face": "It moves atoms of the slab by up to about 1.4 Å."}, "search": "The learned potential PET-MAD began 32 scans, tried tops in 32 further arrangements of the spectators, and refined the lowest.", "known_errors": ["Against 15 barriers of small molecules on Ru, Rh, Ir and NiAl, derived from measurements (three are those of functionals that match molecular beams, one of them RPBE), the mean absolute error was 0.41 eV (46% of the mean size) in rev-vdW-DF2, 0.50 (55%) in r²SCAN+rVV10, 0.35 (39%) in optB88-vdW and 0.16 (18%) in RPBE. On average rev-vdW-DF2 put the 7 from the gas 0.56 eV (77%) too low, the 5 splittings on the surface 0.29 eV (31%) too low and the 3 recombinations 0.28 eV (22%) too high. In rev-vdW-DF2, 29 differences between them of over 0.2 eV (0.87 on average) were 58% off, and 86% had the right sign. So rev-vdW-DF2 missed our pass mark (0.2 eV and 25%, with differences under 50% off and 85% right in sign). RPBE met it. Trends between faces are barely tested. No measured case had a halogen, a precursor or a large ligand, or was on Mo or a silicide.", "In all 26 whole reactions that were checked against tabulated enthalpies (of metal halides, carbonyls and RuO₄), all four methods put the way from the gaseous precursor to the film too far uphill, by a mean 1.6 to 1.9 eV a molecule (47% to 57% of the mean size). Their spread doesn't show this error, and how it's shared among the steps is unknown.", "That check is of clean faces. Among spectators only two values were checked, water's binding among O on Ru and CO's barrier to burning among O on Rh (with 0.44 of a layer, against the measured 0.5), and the mean absolute error was 0.18 eV (20% of the mean size) in rev-vdW-DF2, 0.33 (37%) in r²SCAN+rVV10, 0.18 (21%) in optB88-vdW and 0.27 (30%) in RPBE. These are too few for a pass.", "A lower arrangement may exist. A fragment that is no step's reactant has seldom had such a start.", "Of 161 random states and tops on covered faces, a search twice as long from another seed found one lower by over 0.1 eV for 29 (18%), by 1.12 eV at most, and only a higher one for 25. It found one for 1 of the 2 that had none.", "In 14 random cases with no spin in the narrower cells, VASP's r²SCAN+rVV10 gave the saddles' heights over their two ends within 0.008 eV of this program's on average (1.0% of their mean size), and 0.04 eV at worst."], "outcome": "Its barrier is unknown, which doesn't show that the step is slow. At the top that was found, a spectator had reacted or been pushed off, or an atom of the slab had left its site. That may mean that the layer leaves it no room or reacts with it, or only that the search failed.", "notes": ["Cu(acac)2* is bound differently on the clean face (Cu to 4 Al and 1 Cu; O to 1 Al (×3); C to 1 Al; O to 2 Al), so the two faces' values are of unlike states."], "doubts": ["Some of these results are doubtful; see the notes after them."], "notes_on_the_results": {"doubts": ["Cu(acac)2*, with the layer, moves an atom of the slab by about 1.31 Å, so it doesn't simply lie on the face as that was cut.", "Cu(acac)2* on the clean face moves an atom of the slab by 0.89 Å, so it doesn't simply lie on the face as that was cut.", "On PET-MAD 29 of 64 starts of Cu(acac)2* on the clean face broke up, so it may split as it lands. Its state is only the lowest that stayed whole."]}, "run_times": ["a search for a fragment's layers with the learned potential PET-MAD (153 atoms): 3,264 s on 16 vCPUs (AMD EPYC).", "anneals by molecular dynamics, and relaxations with a learned potential, and not DFT (140 atoms): 100 s on one shared H100.", "relaxations with a learned potential, and not DFT (140 atoms): 2 s on one shared H100.", "rev-vdW-DF2 relaxation of a slab in our DFT code, 4 runs (140 atoms): 81 to 135 s each on 16 vCPUs (AMD EPYC, Intel Xeon).", "rev-vdW-DF2 single point on a slab in our DFT code, with a search for lower electronic states, 4 runs (140 to 169 atoms): 32 to 580 s each on 16 vCPUs (AMD EPYC, Intel Xeon).", "a search for a fragment's poses with the learned potential PET-MAD (139 atoms): 1,261 s on 16 vCPUs (AMD EPYC).", "a search for a step's saddles with the learned potential PET-MAD, 2 runs (139 to 169 atoms): 2,091 to 3,524 s each on 16 vCPUs (AMD EPYC).", "a search for a fragment's poses among spectators with the learned potential PET-MAD (169 atoms): 6,897 s on 16 vCPUs (Intel Xeon).", "rev-vdW-DF2 search for a saddle and its ends in our DFT code, with the learned potential PET-MAD choosing the steps (169 atoms): 4,980 s on 16 vCPUs (AMD EPYC).", "r²SCAN+rVV10 single point on a slab in our DFT code, with a search for lower electronic states, 2 runs (140 to 169 atoms): 163 to 216 s each on 16 vCPUs (AMD EPYC).", "optB88-vdW single point on a slab in our DFT code, with a search for lower electronic states, 2 runs (140 to 169 atoms): 148 to 181 s each on 16 vCPUs (Intel Xeon).", "RPBE single point on a slab in our DFT code, with a search for lower electronic states, 2 runs (140 to 169 atoms): 58 to 183 s each on 16 vCPUs (AMD EPYC, Intel Xeon).", "rev-vdW-DF2 force constants of an adsorbate by finite differences in our DFT code, 5 runs (169 atoms): 791 to 2,885 s each on 16 vCPUs (AMD EPYC, Intel Xeon)."]}